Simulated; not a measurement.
{"formula": "Ca2Mg3Zn4", "space_group": "Cmce", "property": "relaxed structure and formation energy", "method": {"name": "r²SCAN", "program": "dft", "known_error": "On alloys and other crystals with few anions or none in our tests, it missed measured formation enthalpies by 0.05 eV per atom and volumes by 1.5% on average. Its competing phases and elements may have used any of our builds. Put on one zero, their energies agreed within 0.13 meV per atom in nine of ten, but about one magnetic run in fifty ended in another state."}, "notes": ["A learned potential took the relaxation's first steps, and DFT finished it. No distortion of lower symmetry was looked for, except any that an order of spins or orbitals brings, so the crystal may be unstable against one.", "The hull is built from a list of measured and predicted phases of these elements, in the same method. Most of those were relaxed by a learned potential and then loosely by DFT, which in a few left the potential's cell as it was.", "The states at the Fermi level are averaged over about 0.1 eV.", "A label such as Mg1 counts that element's sites, in the structure's order.", "The formation energy is relative to fcc Ca, hcp Mg and hcp Zn.", "Our list of phases has no other structure of this formula, so none was compared."], "structure": {"cell": {"a": 6.096, "b": 17.386, "c": 7.345}, "sites": [["Ca", "8f", 0, 0.097, 0.3981], ["Mg", "4a", 0, 0, 0], ["Mg", "8e", 0.25, 0.259, 0.25], ["Zn", "8e", 0.25, 0.4221, 0.25], ["Zn", "8f", 0, 0.1577, -0.0031]], "relaxed_in": "r²SCAN", "before_relaxation": {"source": "a calculated one from the Alexandria database", "space_group": "Cmce", "cell": {"a": 6.083, "b": 17.237, "c": 7.601}, "sites": [["Ca", "8f", 0, 0.097, 0.3989], ["Mg", "4a", 0, 0, 0], ["Mg", "8e", 0.25, 0.2606, 0.25], ["Zn", "8e", 0.25, 0.4248, 0.25], ["Zn", "8f", 0, 0.1609, 0.0062]]}}, "values": {"formation_energy_eV_per_atom": -0.157, "energy_above_hull_meV_per_atom": 61, "cohesive_energy_eV_per_atom": 1.84, "band_gap_eV": 0.0, "states_at_fermi_level_per_eV_per_atom": 0.44, "unenhanced_sommerfeld_coefficient_mJ_per_K2_per_mol_of_atoms": 1.03, "density_g_per_cm3": 3.54, "volume_Å3_per_atom": 21.62, "magnetic_order": "none", "dimensions_of_bonding": 3, "is_polar": false, "nearest_neighbours_Å": {"Mg–Zn": 2.74, "Ca–Zn": 3.02}, "neighbours": {"Ca": "7 Zn at 3.02 to 3.57 Å, 5 Mg (3 at 3.38 and 2 at 3.56 Å) and 3 Ca (1 at 3.69 and 2 at 3.75 Å)", "Mg1": "6 Zn at 2.74 Å and 6 Ca (2 at 3.38 and 4 at 3.56 Å) [icosahedron]", "Mg2": "5 Zn (2 at 2.78, 1 at 2.84 and 2 at 2.98 Å), 2 Mg at 3.05 Å and 2 Ca at 3.38 Å", "Zn1": "3 Mg (2 at 2.74 and 1 at 2.84 Å), 4 Zn (2 at 2.75 and 2 at 3.05 Å) and 4 Ca (2 at 3.02 and 2 at 3.57 Å)", "Zn2": "5 Mg (1 at 2.74, 2 at 2.78 and 2 at 2.98 Å), 2 Zn at 2.75 Å and 3 Ca (1 at 3.13 and 2 at 3.32 Å)"}, "lowest_mixture_of_other_formulas": [{"formula": "CaMg2Zn", "space_group": "Cmcm", "share_of_atoms": 0.571, "formation_energy_eV_per_atom": -0.175, "structure_is_from": "OQMD"}, {"formula": "CaMgZn5", "space_group": "Pnma", "share_of_atoms": 0.333, "formation_energy_eV_per_atom": -0.263, "structure_is_from": "Alexandria"}, {"formula": "CaZn2", "space_group": "Imma", "share_of_atoms": 0.095, "formation_energy_eV_per_atom": -0.318, "structure_is_from": "the Materials Project"}], "energy_above_that_mixture_meV_per_atom": 61}, "notes_on_the_results": {"notes": ["No lower state came from starting with parallel spins."]}, "run_times": {"relaxation_and_ground_state": ["The learned potential PET-MAD, first guess at the structure, which DFT may not use (18 atoms): 16 s on 4 vCPUs (AMD EPYC).", "r²SCAN single point, 2 runs (18 atoms): 17 s (96 k-points, light settings) and 31 s (24 k-points, spin-polarised) on 4 vCPUs (Intel Xeon).", "r²SCAN single point, 3 runs (18 atoms): from 11 s to 13 s (both of those: 96 k-points, spin-polarised, light settings) on 16 vCPUs (AMD EPYC), summing to 35 s.", "r²SCAN relaxation, 2 runs (18 atoms): 12 s (120 k-points, 5 steps) and 18 s (240 k-points, 4 steps) on 16 vCPUs (AMD EPYC).", "r²SCAN single point with band energies (18 atoms, 144 k-points, bands at 116 k-points): 23 s on 16 vCPUs (AMD EPYC).", "Together these used 28 vCPU-minutes."]}}